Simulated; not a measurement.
{"formula": "Bi4MnS7", "space_group": "C2/m", "property": "effective masses", "method": {"name": "HSE06 without spin–orbit coupling or phonons, as the bare bands' conductivity masses, averaged over each edge's carriers at 300 K", "program": "dft", "known_error": "We have no test on magnets, and in our tests on 15 crystals without moments and with gaps over 1 eV, HSE06's electron masses were typically 10% from the measured ones, while holes' are less sure."}, "notes": ["The masses are averaged over any magnetic domains, with the moments held in their order, which a real crystal may have lost at 300 K.", "Holes at 300 K, from the DFT code's levels in HSE06, without spin–orbit coupling, which isn't set up here for magnets. The sums are on a k-mesh of 2,400 points, which is filled where there are carriers. HSE06's levels were found at 2,237 distinct points, and give a gap of 1.61 eV.", "The remaining notes are on the crystal's structure and ground state.", "A non-collinear magnetic order, of which none was calculated, may be lower.", "The ground state's two gaps alone don't show whether spin–orbit coupling has inverted the bands.", "Without spin–orbit coupling, the gap in r²SCAN of a compound of Pb, Bi or Po can be far wider than the real one, as it is in PbTe and Bi₂Te₃.", "With spin–orbit coupling a gap in r²SCAN is usually too narrow, unless the bands are inverted, so it needn't be nearer the real one than the gap without.", "r²SCAN can choose the wrong magnetic order, or give one to a crystal that really has none."], "caution": "Some of these results are doubtful; see the notes after them.", "structure": {"cell": {"a": 12.922, "b": 3.978, "c": 11.991, "beta": 104.76}, "sites": [["Bi", "4i", 0.1204, 0, 0.4257], ["Bi", "4i", 0.3198, 0, 0.1595], ["Mn", "2a", 0, 0, 0], ["S", "2d", 0, 0.5, 0.5], ["S", "4i", 0.0317, 0, 0.8051], ["S", "4i", 0.2566, 0, 0.6403], ["S", "4i", 0.3516, 0, 0.9524]], "relaxed_in": "r²SCAN", "starting_structure": "a measured one from the Crystallography Open Database"}, "values": {"electron_mass_mₑ": 0.24, "electron_mass_in_the_lightest_direction_mₑ": 0.14, "electron_mass_in_the_heaviest_direction_mₑ": 1.1, "electron_density_of_states_mass_mₑ": 0.31, "effective_density_of_conduction_states_at_300_K_per_cm3": 4.2e+18, "hole_mass_mₑ": 1.0, "hole_mass_in_the_lightest_direction_mₑ": 0.63, "hole_mass_in_the_heaviest_direction_mₑ": 1.6, "hole_density_of_states_mass_mₑ": 1.5, "effective_density_of_valence_states_at_300_K_per_cm3": 4.7e+19}, "ground_state": {"method": "r²SCAN", "program": "dft", "energy_above_hull_meV_per_atom": 7, "magnetic_order": "antiferromagnetic"}, "notes_on_the_results": {"notes": ["Electrons at 300 K, from the DFT code's levels in HSE06, without spin–orbit coupling, which isn't set up here for magnets. The sums are on a k-mesh of 5,376 points, which is filled where there are carriers. HSE06's levels were found at 277 distinct points, and give a gap of 1.61 eV.", "Over all their valleys, the conductivity mass is 0.14 mₑ along b, 0.24 along a and 1.10 normal to the ab plane, with a harmonic mean of 0.24. The density-of-states mass is 0.31 mₑ, and so the complexity factor is 1.4, which is that mass over the conductivity mass's harmonic mean in all three directions, both unrounded, to the power 3/2. Among the calculated states within 0.1 eV of the edge, the next band of its spin lies at least 0.42 eV higher at the same wavevector.", "The magnetic cell is twice as large as the crystal's primitive cell. That folds the bands, so the next band can be the same one, brought from another wavevector.", "Over all their valleys, the conductivity mass is 0.63 mₑ at 22° from a, 1.36 at 22° from the normal to the ab plane and 1.61 along b, with a harmonic mean of 1.02. The density-of-states mass is 1.53 mₑ, and so the complexity factor is 1.8, which is that mass over the conductivity mass's harmonic mean in all three directions, both unrounded, to the power 3/2. Among the calculated states within 0.1 eV of the edge, the next band of its spin lies at least 0.11 eV lower at the same wavevector.", "These values aren't quite converged: between two k-meshes the masses differ by up to 7%, and the complexity factors by up to 3%.", "Spin–orbit coupling, which is left out, takes much of r²SCAN's gap, so the real masses may be far from these, and even several times lighter."]}, "run_times": {"this_property": ["HSE06 single point with band energies, 326 runs (24 atoms, 18 k-points, spin-polarised): from 4.7 min (bands at 7 k-points) to 20 min (bands at 8 k-points) on 32 vCPUs, summing to 45 h."]}}